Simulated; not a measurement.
{"formula": "FeRhGe", "space_group": "P4/nmm", "property": "electric field gradients and quadrupole couplings", "method": {"name": "r²SCAN", "program": "dft", "known_error": "In our tests on 74 crystals, none a known magnet or with a U, 83 quadrupole couplings lay typically 10% from the measured ones, but small ones can be far off, and in four salts with nearly degenerate d orbitals Fe's Mössbauer splittings were mostly 1.6 to 3 times too large."}, "notes": ["The gradients are for atoms at rest. Vzz is the tensor's principal value of largest size. A coupling is the size of eQVzz/h, for the isotope's tabulated quadrupole moment Q (Stone, IAEA, INDC(NDS)-0833, 2021).", "The gradients are those of the magnetic state, whose order, uneven filling of the orbitals or slight distortion can give a site a gradient or an asymmetry that the structure's symmetry forbids. Where it makes a site's atoms differ, the largest is given. An NQR line leaves out the hyperfine field of that order, which would split it.", "The remaining notes are on the crystal's structure and ground state.", "r²SCAN puts the magnetic metals Cr, Fe and Co too low in energy beside many of their compounds, so one that has been made can seem unstable, most of all where that element is among its competing phases.", "r²SCAN can give a metal moments that are too large, or that the real one lacks, and can choose the wrong order."], "caution": "Some of these results are doubtful; see the notes after them.", "values": {"sites": {"Fe": {"Vzz_1e21_V_per_m2": 4.88, "asymmetry": 0.0}, "Rh": {"Vzz_1e21_V_per_m2": -2.55, "asymmetry": 0.0}, "Ge": {"Vzz_1e21_V_per_m2": -2.97, "asymmetry": 0.0, "Vzz_axis": "along c (towards a neighbouring Rh)", "isotope": "73Ge", "quadrupole_coupling_size_MHz": 14.1, "highest_NQR_line_MHz": 2.34}}}, "structure": {"origin_choice": 2, "cell": {"a": 3.557, "c": 6.442}, "sites": [["Fe", "2a", 0.75, 0.25, 0], ["Rh", "2c", 0.25, 0.25, 0.3465], ["Ge", "2c", 0.25, 0.25, 0.7214]], "relaxed_in": "r²SCAN", "starting_structure": "a calculated one from the Alexandria database"}, "ground_state": {"method": "r²SCAN", "program": "dft", "energy_above_hull_meV_per_atom": 36, "magnetic_order": "antiferromagnetic"}, "notes_on_the_results": {"notes": ["By Löwdin's projections, Ge's p orbital along the axis of Vzz holds 1.07 electrons, and the two across it 0.99 each on average. These counts move charge from anions to cations, so they compare only between sites with like neighbours, and to about 0.03 electron. In our tests an imbalance of under 0.2 electron followed the gradient poorly.", "At Fe and Rh, a coarser mesh of k-points may change the gradient by up to a quarter, or by 0.04 × 10²¹ V/m² where it is small."]}, "run_times": {"this_property": ["r²SCAN single point with electric field gradients, 2 runs (12 atoms, spin-polarised): 17 s (588 k-points) and 29 s (1,176 k-points) on 16 vCPUs.", "r²SCAN single point (12 atoms, 576 k-points, spin-polarised): 24 s on 16 vCPUs (AMD EPYC).", "Together these used 19 vCPU-minutes."]}}